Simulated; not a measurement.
{"formula": "Rb3Li2VF9", "space_group": "C2/m", "property": "effective masses", "method": {"name": "r²SCAN+U without spin–orbit coupling or phonons, as the bare bands' conductivity masses, averaged over each edge's carriers at 300 K", "program": "The DFT code and BoltzTraP2 26.3.1"}, "notes": ["A carrier's mass is the harmonic mean over directions.", "The distance to the next band is the least at one k-point, among the states within 0.1 eV of the edge.", "A density-of-states mass is that of one band with both spins which would hold as many carriers.", "The moments are held in their order, which a real crystal may have lost at 300 K. Another order, even of nearly the same energy, can halve or double a heavy mass.", "Values are capped at 50 mₑ. A heavier mass is only rough, and the interpolation's noise can make it far too light.", "These masses can depend strongly on the U, and with the same U two codes differed by a quarter in one of our tests. Real carriers in such a crystal may hop as small polarons, which are left out.", "Coordinates of k are in the reciprocal axes of the conventional cell.", "The remaining notes are on the crystal's structure and ground state.", "In our tests on five chlorides and bromides, the gap in r²SCAN with a U was up to 1.5 eV too narrow. We have tested no fluoride, whose gap may be several eV too narrow.", "r²SCAN+U can choose the wrong magnetic order, or give one to a crystal that really has none.", "A U can give moments to a compound with one d electron that really has none, as it does the metal SrVO₃, and VO₂, whose ions really pair.", "With a U, an order of the d orbitals can distort a crystal far more than it really does."], "caution": "Some of these results are doubtful; see the notes after them.", "structure": {"cell": {"a": 10.197, "b": 5.862, "c": 7.415, "beta": 90.76}, "sites": [["Rb", "2a", 0, 0, 0], ["Rb", "4i", 0.3317, 0, 0.6872], ["Li", "4i", 0.3339, 0, 0.0947], ["V", "2c", 0, 0, 0.5], ["F", "2b", 0, 0.5, 0], ["F", "4e", 0.25, 0.25, 0], ["F", "4i", 0.15, 0, 0.3579], ["F", "8j", 0.0728, 0.2257, 0.6421]], "relaxed_in": "r²SCAN+U (U = 1 eV on V)", "starting_structure": "a calculated one from the Alexandria database"}, "values": {"electron_mass_mₑ": "over 50", "electron_masses_by_direction_mₑ": {"along b": 31, "at 3° from the normal to the bc plane": "over 50", "at 3° from c": "over 50"}, "electron_density_of_states_mass_mₑ": 18, "effective_density_of_conduction_states_at_300_K_per_cm3": 1.9e+21, "conduction_bottom_at": "zone-boundary point k = (1, 0, −0.5)", "distance_to_the_next_conduction_band_of_its_spin_eV": 0.0, "distance_to_the_conduction_bottom_of_the_other_spin_eV": 0.72, "hole_mass_mₑ": "over 50", "hole_masses_by_direction_mₑ": {"along a": 36, "along b": "over 50", "along c": "over 50"}, "hole_density_of_states_mass_mₑ": 14, "effective_density_of_valence_states_at_300_K_per_cm3": 1.3e+21, "valence_top_at": "zone-boundary point k = (1, 0, −0.5)", "distance_to_the_next_valence_band_of_its_spin_eV": 1.1, "distance_to_the_valence_top_of_the_other_spin_eV": 1.18}, "ground_state": {"method": "r²SCAN+U", "program": "dft", "energy_above_hull_meV_per_atom": 21, "magnetic_order": "ferromagnetic", "kind_of_order_is_decided_in_this_method": false}, "notes_on_the_results": {"notes": ["Electrons, whose edge lies at the zone-boundary point k = (1, 0, −0.5): 30.8 mₑ along b, 120 at 3° from the normal to the bc plane and 930 at 3° from c, with a harmonic mean of 71. Their density-of-states mass, that of one band with both spins which would hold as many carriers as all their valleys do, is 17.9 mₑ. At the edge's own wavevector, the next band of its spin lies 0.09 eV higher. Among the states within 0.1 eV of the edge, that vertical distance falls to zero. The other spin's edge lies about 0.72 eV higher.", "Holes, whose edge lies at the zone-boundary point k = (1, 0, −0.5): 35.6 mₑ along a, 110 along b and 180 along c, with a harmonic mean of 69. Their density-of-states mass, that of one band with both spins which would hold as many carriers as all their valleys do, is 13.8 mₑ. At the edge's own wavevector, the next band of its spin lies 1.27 eV lower. Among the states within 0.1 eV of the edge, that vertical distance falls to about 1.10 eV. The other spin's edge lies about 1.18 eV lower.", "The gap of these bands, 1.46 eV, is well under HSE06's, 3.35, but HSE06 can overstate the gaps of such compounds, so either may be the nearer.", "The remaining notes are on the crystal's structure and ground state.", "The crystal's relaxation began in space group P-3m1 with 15 atoms in the primitive cell, and didn't keep that symmetry.", "The magnetic order is undecided, since the lowest states are too close to rank with confidence."], "on_the_method": {"known_error": "We have no test on magnets or on bands as narrow as its electrons' and holes', whose masses depend strongly on the functional and the U, and whose real carriers often hop as small polarons."}}, "run_times": {"this_property": ["r²SCAN+U single point with band energies, 4 runs (15 atoms, 196 k-points, spin-polarised): from 15 s (bands at 40 k-points) to 60 s (bands at 320 k-points) on 16 vCPUs (Intel Xeon), summing to 2.4 min.", "BoltzTraP2, band interpolation and Boltzmann transport (15 atoms, 3 bands, 85 irreducible k-points): 4 s on 4 vCPUs (AMD EPYC).", "Together these used 39 vCPU-minutes."]}}